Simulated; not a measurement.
{"formula": "MnCo2Ni8", "space_group": "C2/m", "property": "orbital make-up of the electronic states", "method": {"name": "r²SCAN, with Löwdin's projections of the states", "program": "our DFT code", "known_error": "In our tests on 61 crystals, our DFT code and VASP agreed within 0.05 eV on a centre and 1 point on a share nine times in ten, but another choice of orbitals often changes a share by 10 to 60% of itself, and typically moves a centre by 0.1 eV, or by 0.3 for an early metal's d and 0.7 for a metal's p."}, "notes": ["Our DFT code projects the states on free atoms' orbitals, made orthogonal by Löwdin's method, and our own script averages over energy, so counts and shares are approximate.", "A shell's centre is the mean energy of the middle 80% of its filled states, over all its element's atoms, and its marks are the means around their 10% and 90% points. Its count includes its share of the bonds, so a formally empty shell has one too.", "Energies are from the Fermi level, and states are counted down to −12 eV. A shell may have gaps between its marks, so its centre is a mean and needn't be a level. Weight in a distant band can pull a mark far out, and the centre too.", "Densities of states are of both spins, and are converged to about 5%, except beside narrow peaks and in dips. Those at the Fermi level are averaged over about 0.1 eV, so beside a steep edge they take in its tail.", "The rest of the states lies in shells that aren't named, such as most elements' outer s, or in no orbital, as between the atoms. Most metals' empty p shells aren't projected on, so their neighbours' counts and shares take in part of that weight.", "The remaining notes are on the crystal's structure and ground state.", "r²SCAN puts the magnetic metals Cr, Fe and Co too low in energy beside many of their compounds, so one that has been made can seem unstable, most of all where that element is among its competing phases.", "r²SCAN can give a metal moments that are too large, or that the real one lacks, and can choose the wrong order."], "structure": {"cell": {"a": 12.678, "b": 3.523, "c": 5.498, "beta": 104.48}, "sites": [["Mn", "2a", 0, 0, 0], ["Co", "4i", 0.2715, 0, 0.3654], ["Ni", "4i", 0.0916, 0, 0.4562], ["Ni", "4i", 0.1837, 0, 0.9103], ["Ni", "4i", 0.3625, 0, 0.8136], ["Ni", "4i", 0.4517, 0, 0.2775]], "relaxed_in": "r²SCAN", "starting_structure": "a calculated one from the Alexandria database"}, "values": {"filled_shells": {"Mn 3d": {"electrons_per_atom": 5.7, "centre_eV": -2.67, "lower_mark_eV": -4.8, "upper_mark_eV": -0.9}, "Co 3d": {"electrons_per_atom": 7.7, "centre_eV": -3.05, "lower_mark_eV": -5.1, "upper_mark_eV": -0.9}, "Ni 3d": {"electrons_per_atom": 8.8, "centre_eV": -2.34, "lower_mark_eV": -4.3, "upper_mark_eV": -0.8}}, "states_at_the_fermi_level_per_eV_per_atom": 0.78, "mean_states_per_eV_per_atom_in_ranges_from_the_fermi_level": {"−1.5 to 0 eV": 1.59, "−0.3 to 0 eV": 0.82, "0 to 0.3 eV": 0.89, "0 to 1.5 eV": 0.75}, "shares_at_the_fermi_level_percent": {"Ni 3d": 65, "Co 3d": 21, "Mn 3d": 3, "the rest": 11}, "states_at_the_fermi_level_per_eV_per_atom_of_its_element": {"Mn 3d": 0.26, "Co 3d": 0.89, "Ni 3d": 0.7}}, "ground_state": {"method": "r²SCAN", "program": "our DFT code", "energy_above_hull_meV_per_atom": 24, "magnetic_order": "ferromagnetic"}, "notes_on_the_results": {"notes": ["Within 1.5 eV of the Fermi level the density of states, per eV and atom and averaged over about 0.1 eV, is highest (2.84) at −1.30 eV. Within 1.5 eV of the Fermi level it is lowest (0.44) at the upper end of that range."]}, "run_times": {"this_property": ["Our DFT code, r²SCAN single point with density of states (11 atoms, 847 k-points, 4,693-point k-mesh for the density of states, spin-polarised): 4.0 min on 16 vCPUs (AMD EPYC)."]}}